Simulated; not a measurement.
{"formula": "CaSO4", "space_group": "Pnma", "property": "effective masses", "method": {"name": "r²SCAN without spin–orbit coupling or phonons, as the bare bands' conductivity masses, averaged over each edge's carriers at 300 K", "program": "The DFT code and BoltzTraP2 26.3.1", "known_error": "We have no test on bands as narrow as its holes', whose masses depend strongly on the functional, and whose real carriers often hop as small polarons, while in our tests the electrons' masses of 12 semiconductors were 8% off HSE06's."}, "notes": ["A carrier's mass is the harmonic mean over directions.", "The distance to the next band is the least at one k-point, among the states within 0.1 eV of the edge.", "Coordinates of k are in the reciprocal axes of the conventional cell.", "The remaining notes are on the crystal's structure and ground state.", "The gap in r²SCAN is typically 20 to 30% too narrow, by our tests."], "values": {"electron_mass_mₑ": 0.81, "electron_masses_by_direction_mₑ": {"along b": 0.64, "along a": 0.81, "along c": 1.1}, "electron_density_of_states_mass_mₑ": 0.75, "effective_density_of_conduction_states_at_300_K_per_cm3": 1.6e+19, "conduction_bottom_at": "Γ", "distance_to_the_next_conduction_band_eV": 0.18, "hole_mass_mₑ": 5.2, "hole_masses_by_direction_mₑ": {"along b": 2.3, "along c": 11, "along a": 20}, "hole_density_of_states_mass_mₑ": 12, "effective_density_of_valence_states_at_300_K_per_cm3": 1e+21, "valence_top_at": "near k = (0, 0, 0.18)", "distance_to_the_next_valence_band_eV": 0.0}, "structure": {"cell": {"a": 7.811, "b": 5.3, "c": 6.826}, "sites": [["Ca", "4c", 0.1924, 0.25, 0.1786], ["S", "4c", 0.0529, 0.25, 0.6772], ["O", "4c", 0.1991, 0.25, 0.54], ["O", "4c", 0.3884, 0.25, 0.9251], ["O", "8d", 0.0637, 0.0208, 0.8029]], "relaxed_in": "r²SCAN", "starting_structure": "a calculated one from the Materials Project"}, "ground_state": {"method": "r²SCAN", "program": "dft", "energy_above_hull_meV_per_atom": 44, "magnetic_order": "none"}, "notes_on_the_results": {"notes": ["The remaining notes are on the crystal's structure and ground state.", "The crystal lies 44 meV per atom above another structure of this formula, a measured one (COD 9017811) in space group Cmcm."]}, "run_times": {"this_property": ["r²SCAN single point with band energies, 5 runs (24 atoms, 36 k-points): from 13 s (bands at 45 k-points) to 24 s (bands at 320 k-points) on 16 vCPUs (AMD EPYC), summing to 90 s.", "r²SCAN single point with band energies, 2 runs (24 atoms, 36 k-points): 9 s (bands at 1 k-point) and 13 s (bands at 9 k-points) on 4 vCPUs (AMD EPYC).", "BoltzTraP2, band interpolation and Boltzmann transport (24 atoms, 12 bands, 507 irreducible k-points): 17 s on 4 vCPUs (Intel Xeon).", "Together these used 27 vCPU-minutes."]}}